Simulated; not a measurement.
{"formula": "BaSnO3", "space_group": "Pm-3m", "property": "shifts of the vibrations at Γ with pressure", "method": {"name": "harmonic modes at Γ, from force constants by perturbation theory in r²SCAN, in cells with 2% less and more volume, with the shape and atoms relaxed", "program": "The DFT code, with our own scripts for the modes and their slopes", "known_error": "In our tests on 14 insulators without moments, half of 62 measured slopes, all under 10 cm⁻¹ per GPa, were met within 0.4, and nine in ten within 1.1."}, "notes": ["A Grüneisen parameter is −d ln ν/d ln V, and a slope is that times the frequency over the bulk modulus, both at zero pressure and 0 K.", "In our tests, two codes' Grüneisen parameters differed by up to 0.15 for lines above 170 cm⁻¹, and mostly by up to 0.4 for those from 90 to 150, and none under 90 was compared. For a line near 90 cm⁻¹ that pressure softens fast, they were −5.9 and −4.4.", "Polar modes are taken at their transverse frequencies.", "The values leave out spin–orbit coupling.", "The remaining notes are on the crystal's structure and ground state.", "The gap of an oxide of Zn, Cd, In or tetravalent Sn in r²SCAN is often half the real one."], "structure": {"cell": {"a": 4.131}, "sites": [["Ba", "1a", 0, 0, 0], ["Sn", "1b", 0.5, 0.5, 0.5], ["O", "3c", 0, 0.5, 0.5]], "relaxed_in": "r²SCAN", "starting_structure": "a measured one from the Crystallography Open Database"}, "values": {"highest_mode_slope_cm-1_per_GPa": 9.3, "highest_mode_gruneisen_parameter": 2.4, "least_gruneisen_parameter_of_modes_from_50_cm-1": 1.0, "modes": [{"frequency_cm-1": 132, "symmetry": "T1u", "allowed_in": "infrared", "gruneisen_parameter": 2.6, "slope_cm-1_per_GPa": 2.1, "kinetic_energy_and_motion": "Ba 55%, Sn 30%, O 15%"}, {"frequency_cm-1": 230, "symmetry": "T2u", "allowed_in": "neither Raman nor infrared", "gruneisen_parameter": 1.0, "slope_cm-1_per_GPa": 1.4, "kinetic_energy_and_motion": "O 100%"}, {"frequency_cm-1": 247, "symmetry": "T1u", "allowed_in": "infrared", "gruneisen_parameter": 1.06, "slope_cm-1_per_GPa": 1.7, "kinetic_energy_and_motion": "O 74%, Sn 26%"}, {"frequency_cm-1": 615, "symmetry": "T1u", "allowed_in": "infrared", "gruneisen_parameter": 2.4, "slope_cm-1_per_GPa": 9.3, "kinetic_energy_and_motion": "O 95%; stretches Sn–O"}], "bulk_modulus_GPa": 158}, "measured": ["Measured: bulk modulus 145.87 GPa (cubic, ceramic, 298 K, about 95% dense, derived from measured E and G).", "Measured: bulk modulus 145.8 GPa (polycrystal, 95% dense, ultrasonic pulse-echo).", "Measured: bulk modulus 146 GPa (cubic, ceramic)."], "ground_state": {"method": "r²SCAN", "program": "dft", "energy_above_hull_meV_per_atom": 0, "magnetic_order": "none"}, "notes_on_the_results": {"notes": ["A separate calculation of its harmonic spectrum, by frozen waves, found no imaginary mode at its own wavevectors."]}, "run_times": {"this_property": ["r²SCAN relaxation in a fixed cell, 3 runs (5 atoms, 9×9×9 k-mesh, 1 step): 3 to 6 s each on 4 vCPUs, summing to 12 s.", "r²SCAN DFPT Γ-point phonons with their ground state, 3 runs (5 atoms, 256 k-points): 20 to 31 s each on 4 vCPUs (AMD EPYC), summing to 80 s.", "Together these used 6.1 vCPU-minutes."]}}